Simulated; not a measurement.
{"formula": "BaPd2H4", "space_group": "I4_1/a", "property": "Bader charges", "method": {"name": "r²SCAN, with Bader's analysis of the density", "program": "our DFT code", "known_error": "In our tests on over 100 crystals, our DFT code's and VASP's mean charges of an element differed by 0.01 e in the median, and by about 0.3 e at most, in perchlorates, where our DFT code's match a calculation with all the electrons."}, "notes": ["A Bader charge is not an oxidation state: in a salt it's usually smaller, and in an alloy it also counts how the atoms share the space.", "Our own script averages the atoms' charges, and gives any maximum of the density on a bond between two like atoms of a non-metal or metalloid to those atoms.", "Electrons between the atoms, as in an electride, count as an atom's unless the density has a maximum there."], "values": {"mean_charges_e": {"Ba": 1.38, "Pd": -0.08, "H": -0.31}, "mean_basin_volumes_Å3": {"Ba": 25.9, "Pd": 20.0, "H": 5.5}}, "structure": {"origin_choice": 2, "cell": {"a": 6.25, "c": 9.005}, "sites": [["Ba", "4a", 0, 0.25, 0.125], ["Pd", "8d", 0, 0, 0.5], ["H", "16f", 0.1746, 0.0241, 0.6484]], "relaxed_in": "r²SCAN", "starting_structure": "a calculated one, made by putting other elements into a structure from the Materials Project or the Crystallography Open Database and relaxing it with the learned potential PET-OMat"}, "ground_state": {"method": "r²SCAN", "program": "our DFT code", "energy_above_hull_meV_per_atom": 38, "magnetic_order": "none"}, "run_times": {"this_property": ["Our DFT code, r²SCAN single point with Bader charges (14 atoms, 8×8×8 k-mesh): 10 s on 16 vCPUs (Intel Xeon)."]}}